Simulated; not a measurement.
{"formula": "SrB2S4", "space_group": "Cc", "property": "relaxed structure and formation energy", "method": {"name": "r²SCAN", "program": "dft", "known_error": "On compounds other than oxides and halides in our tests, it missed measured formation enthalpies by 0.06 eV per atom and volumes by 1.6% on average. Its competing phases and elements may have used any of our builds. Put on one zero, their energies agreed within 0.13 meV per atom in nine of ten, but about one magnetic run in fifty ended in another state."}, "notes": ["A learned potential took the relaxation's first steps, and DFT finished it. No distortion of lower symmetry was looked for, except any that an order of spins or orbitals brings, so the crystal may be unstable against one.", "The hull is built from a list of measured and predicted phases of these elements, in the same method. Most of those were relaxed by a learned potential and then loosely by DFT, which in a few left the potential's cell as it was.", "A label such as B1 counts that element's sites, in the structure's order.", "The gap in r²SCAN is typically 20 to 30% too narrow, by our tests."], "caution": "Some of these results are doubtful; see the notes after them.", "values": {"formation_energy_eV_per_atom": -1.092, "energy_above_hull_meV_per_atom": 9, "cohesive_energy_eV_per_atom": 4.81, "band_gap_eV": 3.02, "gap_is_direct": false, "least_direct_gap_eV": 3.23, "density_g_per_cm3": 2.79, "volume_Å3_per_atom": 20.18, "magnetic_order": "none", "dimensions_of_bonding": 3, "is_polar": true, "nearest_neighbours_Å": {"B–S": 1.78, "Sr–S": 3.09}, "neighbours": {"Sr": "8 S at 3.09 to 3.34 Å [1 more S at 3.94 Å]", "B1": "4 S (1 at 1.90, 1 at 1.92 and 2 at 1.94 Å)", "B2": "3 S (1 at 1.78, 1 at 1.80 and 1 at 1.82 Å)", "S1": "1 B at 1.78 Å and 3 Sr (1 at 3.09, 1 at 3.25 and 1 at 3.34 Å)", "S2 and S4": "2 B at 1.82 to 1.94 Å (105 to 107° apart) and 2 Sr at 3.15 to 3.24 Å", "S3": "2 B at 1.80 and 1.94 Å (117° apart) and 1 Sr at 3.15 Å"}, "shortest_distances_of_other_pairs_Å": {"Sr–B": 3.36}, "lowest_mixture_of_other_formulas": [{"formula": "Sr3B2S6", "space_group": "C2/c", "share_of_atoms": 0.524, "formation_energy_eV_per_atom": -1.614, "structure_is_from": "the Materials Project"}, {"formula": "B2S3", "space_group": "Cm", "share_of_atoms": 0.476, "formation_energy_eV_per_atom": -0.5, "structure_is_from": "our own calculations"}], "energy_above_that_mixture_meV_per_atom": -8}, "measured": ["Measured on SrB2S4 (R-3): volume 21.93 Å³/atom (diffraction)."], "structure": {"cell": {"a": 6.527, "b": 15.274, "c": 6.018, "beta": 109.6}, "sites": [["Sr", "4a", 0, 0.157, 0], ["B", "4a", 0.0759, 0.4813, 0.8921], ["B", "4a", 0.3023, 0.1357, 0.5715], ["S", "4a", 0.0993, 0.2189, 0.5142], ["S", "4a", 0.2606, 0.4921, 0.7073], ["S", "4a", 0.3189, 0.0555, 0.7965], ["S", "4a", 0.4671, 0.1373, 0.381]], "relaxed_in": "r²SCAN", "before_relaxation": {"source": "a guess, made by putting other elements into another crystal's structure, and relaxing or resizing it with learned potentials", "space_group": "Cc", "cell": {"a": 6.565, "b": 15.318, "c": 6.001, "beta": 109.82}, "sites": [["Sr", "4a", 0, 0.1557, 0], ["B", "4a", 0.0767, 0.481, 0.8969], ["B", "4a", 0.3028, 0.1356, 0.5766], ["S", "4a", 0.1017, 0.2191, 0.5185], ["S", "4a", 0.2608, 0.4904, 0.7117], ["S", "4a", 0.3183, 0.0544, 0.7989], ["S", "4a", 0.4692, 0.1374, 0.3873]]}}, "notes_on_the_results": {"notes": ["Through its 8 S, Sr shares edges with 2 Sr and 4 B, and corners with 6 Sr and 5 B. Through its 4 S, B1 shares an edge with 1 Sr, and corners with 5 Sr and 4 B (B–S–B 105 to 117°). Through its 3 S, B2 shares edges with 3 Sr, and corners with 2 B (B–S–B 105 to 117°).", "The formation energy is relative to fcc Sr (ferromagnetic in r²SCAN, unlike the real metal; the moments lower that metal by about 8 meV per Sr atom), α-rhombohedral B and orthorhombic S₈.", "The crystal lies 9 meV per atom above another structure of this formula, a measured one (COD 4027828) in space group P2_1/c. That structure has a formation energy of −1.101 eV per atom and 19.0 Å³ per atom, and is listed with 28 atoms in its primitive cell. On its own mesh of k-points, that structure's gap is 3.1 eV in r²SCAN.", "The relaxed crystal is itself among the listed phases, one built by analogy with a form of BaB₂S₄.", "No moments survive from a start with parallel spins.", "The band gap is indirect, from the zone-boundary point k = (0, 1, 0) to a point near k = (0.45, 0, −0.47). The least direct gap lies at a point near k = (0.46, 0, −0.53). Here k is in the reciprocal axes of the conventional cell."]}, "run_times": {"relaxation_and_ground_state": ["The learned potential PET-MAD, first guess at the structure, which DFT may not use (14 atoms): 16 s on 4 vCPUs (AMD EPYC).", "r²SCAN single point, 2 runs (14 atoms): 17 s (40 k-points, spin-polarised) and 18 s (135 k-points) on 4 vCPUs (AMD EPYC).", "r²SCAN relaxation (14 atoms, 40 k-points, 6 steps): 10 s on 16 vCPUs (AMD EPYC).", "r²SCAN single point with band energies, 2 runs (14 atoms, 40 k-points): 8 s (bands at 47 k-points) and 12 s (bands at 93 k-points) on 16 vCPUs (AMD EPYC).", "r²SCAN single point with band energies (14 atoms, 40 k-points, bands at 15 k-points): 14 s on 4 vCPUs (AMD EPYC).", "Together these used 12 vCPU-minutes."]}}